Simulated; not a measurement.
{"formula": "PuPt2", "space_group": "Fd-3m", "property": "a calculation that gave no result", "of": {"calculation": "a slab", "settings": {"faces": 3, "most_electrons": 2100, "hybrid_electrons": 1200, "states": true, "thickness": 12, "hybrid": false}, "face": "(1 0 0)", "cut": "2 of 3"}, "method": {"name": "a slab, for the crystal as relaxed in r²SCAN", "program": "dft"}, "notes": ["The remaining notes are on the crystal's structure and ground state.", "A partly filled 5f shell has several states in r²SCAN, and a calculation can end in one that is up to 0.1 eV per atom above the lowest, with another gap and another ranking of the magnetic orders. In our tests, r²SCAN's volumes for metals with moments on plutonium ran from 6% too small to 10% too large.", "The ground state's moments on plutonium are the spins alone, without the orbital moments that spin–orbit coupling brings. The real moments on plutonium, and their order, may be quite different, and in many such metals they vanish.", "DFT can miss strong correlation in the 5f bands of plutonium, so the real states at the Fermi level may be quite different.", "r²SCAN can give a metal moments that are too large, or that the real one lacks, and can choose the wrong order."], "caution": "The crystal's structure or ground state is in some doubt; see the notes after the results.", "structure": {"origin_choice": 2, "cell": {"a": 7.703}, "sites": [["Pu", "8a", 0.125, 0.125, 0.125], ["Pt", "16d", 0.5, 0.5, 0.5]], "relaxed_in": "r²SCAN", "starting_structure": "a measured one from the Crystallography Open Database"}, "ground_state": {"method": "r²SCAN", "program": "dft", "energy_above_hull_meV_per_atom": 0, "magnetic_order": "ferromagnetic", "kind_of_order_is_decided_in_this_method": false}, "notes_on_the_results": {"notes": ["The slab of (1 0 0) gave no values. A run needed more time or memory than it was given.", "The remaining notes are on the crystal's structure and ground state.", "The magnetic order is undecided, since an order that lay near or below parallel spins in rougher runs has no final run on this structure.", "A distortion to a lower symmetry strains the crystal by up to 0.5% and shifts atoms by up to 0.03 Å, which is averaged out in the structure that is given."]}, "run_times": {"this_calculation": ["The learned potential PET-OMat, first guess at the structure, which DFT may not use (12 atoms): 11 s on 4 vCPUs (AMD EPYC).", "The learned potential PET-OMat, screening and relaxations of candidate slabs, 4 runs (at most 96 atoms): from 52 s (1 face) to 3.4 min (7 faces) on 16 vCPUs (AMD EPYC), summing to 6.9 min.", "r²SCAN relaxation in a fixed cell, with its SCF unconverged, 9 runs (spin-polarised, cell with vacuum): from 11 min (24 atoms, 49 k-points) to 4.7 h (60 atoms, 16 k-points) on 16 vCPUs, summing to 16 h.", "r²SCAN relaxation in a fixed cell, with its SCF unconverged (36 atoms, 28 k-points, spin-polarised, cell with vacuum): 76 s on one H100 GPU.", "r²SCAN relaxation in a fixed cell (60 atoms, 16 k-points, spin-polarised, cell with vacuum, 5 steps): 64 min on one H100 GPU.", "r²SCAN relaxation in a fixed cell, 2 runs (spin-polarised, cell with vacuum): 87 min (24 atoms, 49 k-points, 5 steps) and 4.0 h (36 atoms, 28 k-points, 4 steps) on 32 vCPUs (Intel Xeon).", "r²SCAN relaxation in a fixed cell (36 atoms, 28 k-points, spin-polarised, cell with vacuum, 5 steps): 50 min on 16 vCPUs (Intel Xeon).", "r²SCAN single point, with its SCF unconverged, 2 runs (60 atoms, 30 k-points, spin-polarised, cell with vacuum): 83 min to 5.2 h each on 32 vCPUs.", "r²SCAN single point, with its SCF unconverged, 2 runs (36 atoms, 60 k-points, spin-polarised, cell with vacuum): 36 to 94 min each on 16 vCPUs (Intel Xeon).", "r²SCAN single point, out of memory (60 atoms, 30 k-points, spin-polarised, cell with vacuum): 6 s on 32 vCPUs (Intel Xeon).", "r²SCAN relaxation in a fixed cell, out of memory, 3 runs (spin-polarised, cell with vacuum): from 3 s (48 atoms, 25 k-points) to 8 s (60 atoms, 16 k-points) on 32 vCPUs (Intel Xeon), summing to 18 s.", "r²SCAN relaxation in a fixed cell, unfinished (36 atoms, 28 k-points, spin-polarised, cell with vacuum): 5.0 h on 32 vCPUs (Intel Xeon).", "r²SCAN single point, 3 runs (spin-polarised, cell with vacuum): from 1.8 h (24 atoms, 100 k-points) to 2.4 h (36 atoms, 60 k-points) on 32 vCPUs, summing to 6.1 h.", "r²SCAN single point (12 atoms, 900 k-points, spin-polarised): 47 s on one H100 GPU.", "r²SCAN single point, 2 runs (spin-polarised): 5.4 min (12 atoms, 900 k-points) and 38 min (24 atoms, 100 k-points, cell with vacuum) on 16 vCPUs (Intel Xeon).", "Together these used 1050 vCPU-hours and 66 min of an H100."]}}